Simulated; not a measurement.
{"formula": "Cu2PtBr6", "space_group": "R-3", "property": "refractive index and optical absorption", "method": {"name": "r²SCAN+rVV10 by independent particles, moved to HSE06's gap, without excitons, local fields, phonons or spin–orbit coupling", "program": "dft", "known_error": "In our tests on 54 crystals with direct gaps over 1.2 eV, it missed the refractive index measured below the gap by 3% on average, while Abbe numbers were about a quarter too high, and absorption near the edge was often only half the measured."}, "notes": ["Local fields would lower the index and the absorption most for light polarised perpendicular to its layers. In our tests on four layered semiconductors, that index less the one within the layers was 0.2 to 0.6 too high, so a large birefringence may be half the real one, and a small one many times too small or of the wrong sign. If p, d or f levels of Pt form a band edge, spin–orbit coupling mixes them, which can brighten a weak or forbidden transition, though not one that parity forbids.", "The onsets share the error of HSE06's gap. In our tests on nine compounds of Pd, Pt or Ir without moments, none an oxide, fluoride or chloride, HSE06 missed the measured gap by 0.3 eV on average, either way.", "Coordinates of k are in the reciprocal axes of the conventional cell.", "The remaining notes are on the crystal's structure and ground state.", "r²SCAN binds monovalent Cu in halides too weakly against divalent Cu and the metal, by 0.3 to 0.5 eV for each Cu atom in our tests against measurement. So it makes the real CuCl, CuBr and CuI unstable, and halides with less Cu too stable.", "r²SCAN+rVV10 puts Cu's and Ag's filled d levels too high, so such a compound's gap is typically 1 to 2 eV too narrow, and can close."], "structure": {"cell": {"a": 6.51, "c": 18.183}, "sites": [["Cu", "6c", 0, 0, 0.2639], ["Pt", "3a", 0, 0, 0], ["Br", "18f", 0.0192, 0.3218, 0.0805]], "relaxed_in": "r²SCAN+rVV10", "starting_structure": "a calculated one, made by putting other elements into a structure from the Materials Project or the Crystallography Open Database and relaxing it with the learned potential PET-OMat"}, "values": {"refractive_index_at_long_wavelengths": 2.75, "electronic_permittivity": 7.54, "refractive_index_at_589_nm": 3.83, "refractive_index_at_589_nm_by_polarisation": {"across c": 4.09, "along c": 3.37}, "birefringence_at_long_wavelengths": 0.425, "birefringence_at_589_nm": 0.715, "abbe_number": null, "onset_of_direct_absorption_at_1_per_μm_eV": 1.88, "onset_above_band_gap_eV": 0.26, "onset_of_direct_absorption_at_10_per_μm_eV": 1.93, "direct_absorption_at_589_nm_per_μm": 36, "efficiency_of_an_ideal_solar_cell_0.5_μm_thick_by_direct_absorption_percent": 21.2}, "ground_state": {"method": "r²SCAN+rVV10", "program": "dft", "energy_above_hull_meV_per_atom": 8, "magnetic_order": "none"}, "notes_on_the_results": {"notes": ["Every transition is moved up by 0.93 eV, which makes the least direct gap 1.88 eV, as in HSE06. The band gap in HSE06 is 1.62 eV, and without phonons nothing is absorbed between the two.", "The transition across r²SCAN+rVV10's least direct gap, at a point near k = (0.45, −0.22, 0.93), is weak: its Kane energy 2|p|²/m is 0.06 eV, as a mean over polarisations (0.08 across c and 0.02 along c). The first transition at that point whose mean Kane energy is 1 eV or more lies 2.73 eV higher. But absorption is strong just above that gap, so the transition across the least direct gap doesn't describe the edge.", "The polarisations' onsets lie close together: their spread, from where one reaches 1 per μm to where all do, is 0.03 eV.", "Up to 9 eV, the mean ε₂, smoothed by 0.1 eV, has peaks of 15 at 2.3 eV, 5.3 at 4.4 eV and 5.4 at 6.5 eV.", "Light of 589 nm lies above the direct gap, so the index there is the real part of a complex one, which we haven't tested and which can change fast with the wavelength. The mean index doesn't rise from 656 nm to 486, where it is 4.25 and 1.76, so it has no Abbe number.", "Sunlight (AM1.5G) offers 24.8 mA/cm² above the band gap of 1.62 eV, of which a film 500 nm thick on a mirror, with no reflection at its front, absorbs 17.5 by direct transitions. With only the radiative loss of a perfect absorber with that gap, a film's efficiency would be 21.2%."]}, "run_times": {"this_property": ["HSE06 single point with band energies (9 atoms, 4×4×4 k-mesh, bands at 4 k-points): 21 s on 16 vCPUs (AMD EPYC).", "r²SCAN+rVV10 single point with independent-particle optics (9 atoms, 196 k-points, 96 bands, k·p interpolation between the k-points): 50 s on 4 vCPUs (AMD EPYC).", "r²SCAN+rVV10 single point with independent-particle optics (9 atoms, 196 k-points, 1 k-point for the optics, 19 empty bands): 29 s on 4 vCPUs (AMD EPYC).", "Together these used 11 vCPU-minutes."]}}